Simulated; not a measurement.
{"formula": "CoAlTeO6", "space_group": "C2/c", "property": "altermagnetism and spin splitting", "method": {"name": "r²SCAN+U (U = 2.3 eV on Co)", "program": "dft", "known_error": "Its classing of a given order agreed with a second analysis for all 137 antiferromagnets in our tests, and r²SCAN overstated the largest splitting by 40% in the one metal that we set against photoemission (Yang et al., arXiv:2405.12575)."}, "notes": ["These values belong to the calculated collinear order, which may well not be the real one, and another order would have others.", "In the calculated order, spins are opposed in all of the Co–Co pairs at 4.34 Å and in none at 4.90 Å. The real crystal's pattern can be another.", "The remaining notes are on the crystal's structure and ground state.", "The crystal's structure is within 0.1 Å of space group P-31c.", "In our tests on oxides, the gap in r²SCAN with a U missed measured ones by 0.5 eV on average, and was about as often too wide as too narrow.", "r²SCAN+U can choose the wrong magnetic order, or give one to a crystal that really has none.", "With a U, an order of the d orbitals can distort a crystal far more than it really does."], "values": {"is_altermagnet": true, "largest_spin_moment_within_a_sphere_μB": 3.08, "wave_type": "d", "mean_splitting_in_the_top_1_eV_of_filled_states_eV": 0.035, "mean_splitting_in_the_bottom_1_eV_of_empty_states_eV": 0.029, "largest_splitting_in_those_filled_states_eV": 0.216, "is_clearly_below_other_sorts_of_order": null, "best_other_order_less_best_altermagnet_meV_per_magnetic_atom": 9.7}, "structure": {"cell": {"a": 4.897, "b": 8.546, "c": 8.689, "beta": 90.13}, "sites": [["Co", "4a", 0, 0, 0], ["Al", "4e", 0, 0.334, 0.25], ["Te", "4e", 0, 0.667, 0.25], ["O", "8f", 0.1562, 0.4986, 0.3682], ["O", "8f", 0.169, 0.1739, 0.3688], ["O", "8f", 0.1768, 0.1721, 0.868]], "relaxed_in": "r²SCAN+U (U = 2.3 eV on Co)", "starting_structure": "a calculated one from the Alexandria database"}, "ground_state": {"method": "r²SCAN+U", "program": "dft", "energy_above_hull_meV_per_atom": 108, "magnetic_order": "antiferromagnetic", "kind_of_order_is_decided_in_this_method": false}, "notes_on_the_results": {"notes": ["It is an altermagnet, of d-wave type. No translation or inversion takes one spin's atoms to the other's, but a twofold rotation does. So the two spins' bands are split, with a sign that changes across two surfaces through Γ. Of the orders that were searched, the best that isn't an altermagnet lies 9.7 meV per Co higher. That compares the best order of each sort on the structure and k-points of the search's rougher runs, and so leaves out what each gains by relaxing. An order that alternates from cell to cell is no altermagnet. For each of the 5 distinct ways to double the cell, the one that is most like this order was also run, with no atom moved from this order's own relaxed structure. The lowest of those, which alternates across the (001) planes, lies 11 meV per Co higher. The energy that is given for the best other order counts the lowest of the doubled cells too.", "The splittings leave out spin–orbit coupling, and are between each band and the same band of the other spin at its k-point. A mean splitting is over a mesh of 1,009 k-points that is skewed to keep off the planes where symmetry allows no splitting. The largest splitting found in the top 1 eV of the filled states is 0.22 eV, between −0.22 and 0.00 eV from the valence top, at the zone-boundary point k = (0.5, 0.5, 0). Bands are paired in order of energy, which understates a splitting where they cross. Here k is in the reciprocal axes of the conventional cell.", "Its class and wave type belong to the distorted crystal, and can be others in space group P-31c, with which the relaxation began.", "The remaining notes are on the crystal's structure and ground state.", "The crystal's relaxation began in space group P-31c with 18 atoms in the primitive cell, and didn't keep that symmetry."]}, "run_times": {"this_property": ["r²SCAN+U single point with band energies (18 atoms, 256 k-points, bands at 504 k-points, spin-polarised): 56 s on 16 vCPUs (AMD EPYC).", "r²SCAN+U single point, 6 runs (spin-polarised): from 18 s (18 atoms, 144 k-points) to 49 s (36 atoms, 72 k-points) on 16 vCPUs (AMD EPYC), summing to 2.9 min.", "Together these used 61 vCPU-minutes."]}}